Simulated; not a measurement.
{"formula": "K5Nb(CN)8", "space_group": "I-4", "property": "spin–orbit splittings at the band edges", "method": {"name": "r²SCAN with spin–orbit coupling", "program": "dft", "known_error": "In our tests on 11 semiconductors with no atom heavier than tellurium, r²SCAN's split-off energies were typically 5% under the measured ones (in Carrier and Wei, arXiv:cond-mat/0403409), while its gaps are usually too narrow, and its spin splittings have had only one test against measurement (Sakano et al., arXiv:1205.3005)."}, "notes": ["The bands, and so the gap, were made self-consistent with spin–orbit coupling, with no atom moved.", "Coordinates of k are in the reciprocal axes of the conventional cell.", "The remaining notes are on the crystal's structure and ground state.", "The gap in r²SCAN is typically 20 to 30% too narrow, by our tests."], "structure": {"cell": {"a": 9.197, "c": 9.091}, "sites": [["K", "2a", 0, 0, 0], ["K", "8g", 0.1283, 0.2313, 0.6447], ["Nb", "2c", 0, 0.5, 0.25], ["C", "8g", 0.0341, 0.364, 0.0465], ["C", "8g", 0.0651, 0.274, 0.3077], ["N", "8g", 0.0471, 0.2963, 0.9387], ["N", "8g", 0.1006, 0.1536, 0.3303]], "relaxed_in": "r²SCAN", "starting_structure": "a measured one from the Crystallography Open Database"}, "values": {"r²SCAN_gap_without_the_coupling_eV": 1.95, "r²SCAN_gap_with_the_coupling_eV": 1.95, "valence_top_at": "near k = (0.5, 0.5, 0.33)", "conduction_bottom_at": "zone-boundary point k = (1, 0, 0)", "valence_spin_splitting_meV": 0, "conduction_spin_splitting_meV": 0, "conduction_spin_splitting_coefficient_α_eV_Å": "under 0.05"}, "ground_state": {"method": "r²SCAN", "program": "dft", "energy_above_hull_meV_per_atom": 141, "magnetic_order": "none"}, "notes_on_the_results": {"notes": ["Without the coupling, neither edge is a threefold level that lies clear of the other bands, so no split-off energy is given.", "Spins at the valence edge: the band's two branches lie within 1 meV of each other. The edge is a valley away from the k-points at which time reversal makes them meet, so it has no linear coefficient.", "Spins at the conduction edge: the band's two branches lie within 1 meV of each other. Near the zone-boundary point k = (1, 0, 0) they have no splitting that is linear in k, or one with a coefficient under 0.05 eV Å. The fit gives about 0.011, which is too small to be resolved here."]}, "run_times": {"this_property": ["r²SCAN+SOC single point with band energies (22 atoms, 3×3×3 k-mesh, with a search for the band edges over many further k-points): 47 s on 16 vCPUs (AMD EPYC)."]}}